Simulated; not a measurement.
{"formula": "Ca3Co2O7", "space_group": "Cc", "property": "refractive index and optical absorption", "method": {"name": "r²SCAN+U by independent particles, moved to HSE06's gap, without excitons, local fields, phonons or spin–orbit coupling", "program": "dft", "known_error": "We have no test on magnets, and in our tests on 54 other crystals with direct gaps over 1.2 eV, it missed the refractive index measured below the gap by 3% on average."}, "notes": ["In a magnet one shift for all transitions is crude, and those within an ion's own shell, which colour many such crystals, are missing.", "The onsets share the error of HSE06's gap. In our tests on 44 magnetic insulators of 3d metals, HSE06 missed the measured gap, mostly an edge of absorption, by 0.7 eV on average, and was usually too wide.", "The remaining notes are on the crystal's structure and ground state.", "In our tests on oxides, the gap in r²SCAN with a U missed measured ones by 0.5 eV on average, and was about as often too wide as too narrow.", "r²SCAN+U can choose the wrong magnetic order, or give one to a crystal that really has none."], "structure": {"cell": {"a": 19.335, "b": 5.202, "c": 5.311, "beta": 89.87}, "sites": [["Ca", "4a", 0, 0.2483, 0], ["Ca", "4a", 0.127, 0.2534, 0.4961], ["Ca", "4a", 0.309, 0.2537, 0.5809], ["Co", "4a", 0.2142, 0.2494, 0.0355], ["Co", "4a", 0.4098, 0.2504, 0.034], ["O", "4a", 0.0092, 0.2093, 0.5355], ["O", "4a", 0.1175, 0.2941, 0.0374], ["O", "4a", 0.2012, 0.0376, 0.7432], ["O", "4a", 0.2278, 0.4597, 0.3319], ["O", "4a", 0.3094, 0.1836, 0.022], ["O", "4a", 0.3976, 0.4699, 0.3555], ["O", "4a", 0.4196, 0.0201, 0.7363]], "relaxed_in": "r²SCAN+U (U = 2.3 eV on Co)", "starting_structure": "a calculated one from the Materials Project"}, "values": {"refractive_index_at_long_wavelengths": 3.1, "electronic_permittivity": 9.59, "refractive_index_at_589_nm": 3.08, "refractive_index_at_589_nm_by_polarisation": {"along c": 2.69, "nearly perpendicular to the ac plane": 3.19, "nearly perpendicular to the bc plane": 3.46}, "birefringence_at_long_wavelengths": 0.412, "birefringence_at_589_nm": 0.77, "abbe_number": null, "onset_of_direct_absorption_at_1_per_μm_eV": 1.39, "onset_above_band_gap_eV": 0.05, "onset_of_direct_absorption_at_10_per_μm_eV": 1.53, "direct_absorption_at_589_nm_per_μm": 38, "efficiency_of_an_ideal_solar_cell_0.5_μm_thick_by_direct_absorption_percent": 32.3}, "ground_state": {"method": "r²SCAN+U", "program": "dft", "energy_above_hull_meV_per_atom": 83, "magnetic_order": "antiferromagnetic"}, "notes_on_the_results": {"notes": ["Every transition is moved up by 0.65 eV, which makes the least direct gap 1.34 eV, as in HSE06. That is also its band gap.", "The transition across r²SCAN+U's least direct gap is forbidden or nearly so: its Kane energy 2|p|²/m is under 0.01 eV. No transition at that point up to 3.0 eV higher has a mean Kane energy of 1 eV.", "The polarisations' onsets lie close together: their spread, from where one reaches 1 per μm to where all do, is 0.07 eV.", "Up to 8 eV, the mean ε₂, smoothed by 0.1 eV, has a peak of 13 at 1.9 eV.", "Light of 589 nm lies above the direct gap, so the index there is the real part of a complex one, which we haven't tested and which can change fast with the wavelength. The mean index doesn't rise from 656 nm to 486, where it is 3.69 and 2.55, so it has no Abbe number.", "Sunlight (AM1.5G) offers 35.1 mA/cm² above the band gap of 1.34 eV, of which a film 500 nm thick on a mirror, with no reflection at its front, absorbs 33.7. With only the radiative loss of a perfect absorber with that gap, a film's efficiency would be 32.3%."]}, "run_times": {"this_property": ["HSE06 single point with band energies (48 atoms, 12 k-points, bands at 7 k-points, spin-polarised): 2.5 min on 32 vCPUs (AMD EPYC).", "r²SCAN+U single point with independent-particle optics (48 atoms, 168 k-points, 84-point k-mesh for the optics, 436 bands, k·p interpolation between the k-points, spin-polarised): 5.5 min on 32 vCPUs (AMD EPYC).", "r²SCAN+U single point with independent-particle optics (48 atoms, 168 k-points, 1 k-point for the optics, 159 empty bands, spin-polarised): 15 min on 32 vCPUs (AMD EPYC).", "Together these used 12 vCPU-hours."]}}